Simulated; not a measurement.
{"formula": "AuAlTe2", "space_group": "Cc", "property": "Bader charges", "method": {"name": "r²SCAN+rVV10, with Bader's analysis of the density", "program": "our DFT code", "known_error": "In our tests on over 100 crystals, our DFT code's and VASP's mean charges of an element differed by 0.01 e in the median, and by about 0.3 e at most, in perchlorates, where our DFT code's match a calculation with all the electrons."}, "notes": ["Sites are numbered by element in the order of the structure's list, and are given only where an element's atoms differ by 0.05 e or more.", "A Bader charge is not an oxidation state: in a salt it's usually smaller, and in an alloy it also counts how the atoms share the space.", "Our own script averages the atoms' charges, and gives any maximum of the density on a bond between two like atoms of a non-metal or metalloid to those atoms.", "The values leave out spin–orbit coupling.", "The remaining notes are on the crystal's structure and ground state.", "Without spin–orbit coupling, a narrow gap in r²SCAN+rVV10 of a compound of Sb, Te, Hg or Tl can be too wide as well as too narrow.", "With spin–orbit coupling a gap in r²SCAN+rVV10 is usually too narrow, so it needn't be nearer the real one than the gap without."], "values": {"mean_charges_e": {"Au": -0.45, "Al": 2.01, "Te": -0.78}, "charges_of_unlike_sites_e": {"Te1": -0.56, "Te2": -1.0}, "mean_basin_volumes_Å3": {"Au": 28.5, "Al": 7.7, "Te": 41.8}}, "structure": {"cell": {"a": 8.422, "b": 11.79, "c": 6.274, "beta": 129.71}, "sites": [["Au", "4a", 0, 0.2252, 0], ["Al", "4a", 0.0974, 0.243, 0.6879], ["Te", "4a", 0.332, 0.0997, 0.1369], ["Te", "4a", 0.3643, 0.3815, 0.7409]], "relaxed_in": "r²SCAN+rVV10", "starting_structure": "a calculated one from the Alexandria database"}, "ground_state": {"method": "r²SCAN+rVV10", "program": "our DFT code", "energy_above_hull_meV_per_atom": 44, "magnetic_order": "none"}, "notes_on_the_results": {"notes": ["The remaining notes are on the crystal's structure and ground state.", "Another structure of this formula, one from OQMD in space group Ibam, lies 37 meV per atom below the crystal."]}, "run_times": {"this_property": ["Our DFT code, r²SCAN+rVV10 single point with Bader charges (8 atoms, 175 k-points): 59 s on 4 vCPUs (AMD EPYC)."]}}